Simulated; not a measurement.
{"formula": "Sc3MoC3", "space_group": "Cmcm", "property": "Bader charges", "method": {"name": "r²SCAN, with Bader's analysis of the density", "program": "our DFT code", "known_error": "In our tests on over 100 crystals, our DFT code's and VASP's mean charges of an element differed by 0.01 e in the median, and by about 0.3 e at most, in perchlorates, where our DFT code's match a calculation with all the electrons."}, "notes": ["Sites are numbered by element in the order of the structure's list, and are given only where an element's atoms differ by 0.05 e or more.", "A Bader charge is not an oxidation state: in a salt it's usually smaller, and in an alloy it also counts how the atoms share the space.", "Our own script averages the atoms' charges, and gives any maximum of the density on a bond between two like atoms of a non-metal or metalloid to those atoms.", "Electrons between the atoms, as in an electride, count as an atom's unless the density has a maximum there."], "values": {"mean_charges_e": {"Sc": 1.71, "Mo": 0.59, "C": -1.91}, "charges_of_unlike_sites_e": {"C1": -1.86, "C2": -1.93}, "mean_basin_volumes_Å3": {"Sc": 10.1, "Mo": 20.4, "C": 15.8}}, "structure": {"cell": {"a": 8.603, "b": 9.635, "c": 4.742}, "sites": [["Sc", "4c", 0, 0.1113, 0.25], ["Sc", "8g", 0.2302, 0.381, 0.25], ["Mo", "4c", 0, 0.6759, 0.25], ["C", "4c", 0, 0.8745, 0.25], ["C", "8g", 0.223, 0.6208, 0.25]], "relaxed_in": "r²SCAN", "starting_structure": "a calculated one from the Alexandria database"}, "ground_state": {"method": "r²SCAN", "program": "our DFT code", "energy_above_hull_meV_per_atom": 50, "magnetic_order": "none"}, "run_times": {"this_property": ["Our DFT code, r²SCAN single point with Bader charges (14 atoms, 432 k-points): 12 s on 16 vCPUs (AMD EPYC)."]}}